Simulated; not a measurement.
{"formula": "DyCuW2O8", "space_group": "P-1", "property": "Seebeck coefficient against doping and temperature", "of": {"carriers": "electrons"}, "method": {"name": "Boltzmann equation at a constant relaxation time, on HSE06's bands without spin–orbit coupling, as our own script fitted them to its levels and r²SCAN's", "program": "Our DFT code and BoltzTraP2 26.3.1", "known_error": "In our only tests with gaps over 1 eV in r²SCAN, on three oxides and TiCoSb, whose gaps reach 2.2 eV, it fell short of all 14 measured coefficients, typically by a third. Those tests were with spin–orbit coupling."}, "notes": ["BoltzTraP2 interpolated the bands from 345 k-points that symmetry leaves distinct, and misses further points near the edges by about 1 meV.", "Each mass is that of one parabolic band with as many electrons and the same conductivity or Seebeck coefficient.", "The values without an axis are for grains of all orientations side by side. In so low a symmetry the axes are the conductivity's principal ones, which are found anew at each doping and temperature.", "While one sign of carrier conducts, the coefficient depends on how the relaxation time changes with energy, and not on its length. The second set of values has scattering in proportion to the density of states, which in doped crystals missed measurements by more, nearly always falling short, and sometimes had the wrong sign.", "The highest power factor is sought among the dopings of 10¹⁷ to 10²¹ per cm³ that give the coefficient the carriers' own sign, and leave the Fermi level within 0.5 eV of the gap.", "Doping only moves the Fermi level in the static crystal's bands, which is crude at 10²¹ per cm³. Phonon drag and polarons are left out, and whether the crystal can be so doped or so heated isn't calculated.", "The remaining notes are on the crystal's structure and ground state.", "Dy is calculated as trivalent, with its 4f electrons held in the core, so their moment and levels are left out. Its PAW file is pslibrary's, regenerated with an added f projector that was set by agreement with VASP.", "r²SCAN binds monovalent Cu in oxides too weakly against divalent Cu and the metal, by about 0.1 eV for each Cu atom in our test against measurement. So it makes Cu₂O unstable against CuO and Cu, though the real one is stable.", "r²SCAN puts Cu's and Ag's filled d levels too high, so such a compound's gap is typically 0.8 to 1.5 eV too narrow, and can close.", "The ground state's values with spin–orbit coupling are our DFT code's without it, plus the changes that VASP finds in r²SCAN, since our DFT code can't add it with our PAW files that hold 4f electrons in the core."], "caution": "Some of these results are doubtful; see the notes after them.", "values": {"net_doping_per_cm3": [1e+18, 1e+19, 1e+20, 1e+21], "seebeck_coefficient_microvolt_per_K": {"300 K": [-611, -413, -219, -67], "600 K": [-692, -494, -298, -120], "900 K": [-739, -541, -344, -155]}, "seebeck_coefficient_with_scattering_by_density_of_states_microvolt_per_K": {"300 K": [-577, -379, -186, -35], "600 K": [-648, -450, -253, -72], "900 K": [-690, -492, -294, -103]}, "seebeck_coefficient_by_axis_microvolt_per_K": {"best conducting": {"300 K": [-605, -407, -212, -65], "600 K": [-686, -488, -292, -121], "900 K": [-738, -539, -342, -158]}, "second": {"300 K": [-613, -415, -220, -64], "600 K": [-690, -492, -295, -109], "900 K": [-729, -530, -332, -138]}, "third": {"300 K": [-642, -444, -248, -86], "600 K": [-728, -530, -333, -148], "900 K": [-776, -578, -380, -187]}}, "conductivity_over_relaxation_time_1e18_per_ohm_m_s": {"300 K": [0.017, 0.17, 1.7, 14], "600 K": [0.015, 0.15, 1.5, 13], "900 K": [0.013, 0.13, 1.3, 11]}, "conductivity_over_relaxation_time_by_axis_1e18_per_ohm_m_s": {"best conducting": {"300 K": [0.026, 0.26, 2.5, 20], "600 K": [0.022, 0.22, 2.2, 19], "900 K": [0.018, 0.18, 1.8, 16]}, "second": {"300 K": [0.02, 0.2, 2.0, 17], "600 K": [0.018, 0.18, 1.8, 15], "900 K": [0.015, 0.15, 1.5, 12]}, "third": {"300 K": [0.0042, 0.042, 0.44, 5.4], "600 K": [0.0049, 0.049, 0.5, 5.3], "900 K": [0.005, 0.05, 0.5, 5.0]}}, "fermi_level_above_the_conduction_band_bottom_eV": {"300 K": [-0.13, -0.06, 0.0, 0.13], "600 K": [-0.3, -0.18, -0.06, 0.11], "900 K": [-0.5, -0.32, -0.14, 0.07]}, "conductivity_mass_in_electron_masses": {"300 K": [1.7, 1.7, 1.7, 2.0], "600 K": [1.9, 1.9, 1.9, 2.2], "900 K": [2.2, 2.2, 2.2, 2.5]}, "seebeck_mass_in_electron_masses": {"300 K": [2.5, 2.5, 2.4, 2.3], "600 K": [2.3, 2.3, 2.3, 2.2], "900 K": [2.2, 2.2, 2.2, 2.1]}, "highest_power_factor_over_relaxation_time_1e10_W_per_m_K2_s": {"300 K": 8.8, "600 K": 20, "900 K": 27}, "doping_at_that_power_factor_per_cm3": {"300 K": 2e+20, "600 K": 6e+20, "900 K": 8e+20}, "seebeck_coefficient_at_that_power_factor_microvolt_per_K": {"300 K": -153, "600 K": -160, "900 K": -176}, "gap_of_these_bands_eV": 2.37}, "structure": {"cell": {"a": 5, "b": 6.012, "c": 6.029, "alpha": 109.62, "beta": 91.91, "gamma": 113.22}, "sites": [["Dy", "1a", 0, 0, 0], ["Cu", "1f", 0.5, 0, 0.5], ["W", "2i", 0.2436, 0.4797, 0.6715], ["O", "2i", 0.0061, 0.2544, 0.7868], ["O", "2i", 0.0327, 0.6936, 0.6687], ["O", "2i", 0.4563, 0.2954, 0.5238], ["O", "2i", 0.4907, 0.2661, 0.0711]], "relaxed_in": "r²SCAN", "starting_structure": "a calculated one from the Materials Project"}, "ground_state": {"method": "r²SCAN", "program": "our DFT code", "energy_above_hull_meV_per_atom": 27, "magnetic_order_without_4f_moments": "none"}, "notes_on_the_results": {"notes": ["The bands are r²SCAN's, corrected by a fit to HSE06's own levels at 77 k-points. Near the edges the fit misses a point that is left out of it by about 2 meV, on average.", "The bands have a gap of 2.37 eV, against a gap of 1.32 eV in r²SCAN. The 4f electrons of Dy are held in the core. That leaves out their moments, which would scatter the carriers, and their levels, which may lie in the gap and trap them.", "Within 0.3 eV of their bottom, the conduction bands have minima at the zone-boundary point k = (0, 0.5, −0.5) (one valley). Here k is in the reciprocal axes of the conventional cell. Valleys with a barrier of under 15 meV between them count as one.", "These bands leave out spin–orbit coupling, which our DFT code can't give with the PAW files that we made to hold 4f in the core. It would change the coefficient wherever it splits or moves a band's edge. In VASP's r²SCAN, the bands have a gap of 1.29 eV with it, and a gap of 1.33 eV without."]}, "run_times": {"this_property": ["Our DFT code, r²SCAN single point with band energies, 3 runs (12 atoms, 64 k-points): from 5 s to 8 s (both of those: bands at 128 k-points) on 16 vCPUs, summing to 18 s.", "Our DFT code, r²SCAN single point with band energies, 2 runs (12 atoms, 64 k-points): 17 s (bands at 31 k-points) and 18 s (bands at 11 k-points) on 4 vCPUs (Intel Xeon).", "Gaussian-process model of a hybrid's correction to the bands, 3 runs: 1 to 2 s each on 4 vCPUs (AMD EPYC), summing to 5 s.", "Our DFT code, HSE06 single point with band energies, 2 runs (12 atoms, 60 k-points, light settings): 2.6 min (bands at 20 k-points) and 4.0 min (bands at 26 k-points) on 16 vCPUs (Intel Xeon).", "BoltzTraP2, band interpolation and Boltzmann transport (12 atoms, 8 bands, 345 irreducible k-points): 4 s on 4 vCPUs (AMD EPYC).", "BoltzTraP2, band interpolation and search for valleys (12 atoms, 8 bands, 345 irreducible k-points): 2 s on 4 vCPUs (AMD EPYC).", "Together these used 1.9 vCPU-hours."]}}